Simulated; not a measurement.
{"formula": "C24H32N2NiO10", "space_group": "P-1", "property": "orbital make-up of the electronic states", "method": {"name": "r²SCAN+rVV10, with Löwdin's projections of the states", "program": "our DFT code", "known_error": "In our tests on 61 crystals, our DFT code and VASP agreed within 0.05 eV on a centre and 1 point on a share nine times in ten, but another choice of orbitals often changes a share by 10 to 60% of itself, and typically moves a centre by 0.1 eV, or by 0.3 for an early metal's d and 0.7 for a metal's p."}, "notes": ["Our DFT code projects the states on free atoms' orbitals, made orthogonal by Löwdin's method, and our own script averages over energy, so counts and shares are approximate.", "A shell's centre is the mean energy of the middle 80% of its filled states, over all its element's atoms, and its marks are the means around their 10% and 90% points. Its count includes its share of the bonds, so a formally empty shell has one too.", "What a shell has below the lowest energy that is counted, as in the 2s bands of N, O and F, is left out, so its count can be short.", "Energies are from the valence-band top, and states are counted down to −12 eV. A shell may have gaps between its marks, so its centre is a mean and needn't be a level. Weight in a distant band can pull a mark far out, and the centre too.", "The shares of the highest filled and the lowest empty state are means over any states that are degenerate with them. Those within 0.3 eV can differ, since a flatter band nearby can outweigh that state.", "The rest of the states lies in shells that aren't named, such as most elements' outer s, or in no orbital, as between the atoms. Most metals' empty p shells aren't projected on, so their neighbours' counts and shares take in part of that weight.", "The remaining notes are on the crystal's structure and ground state.", "Without a U, the gap in r²SCAN+rVV10 of a compound with moments on an open d shell can be several times too narrow.", "r²SCAN+rVV10 can choose the wrong magnetic order, or give one to a crystal that really has none."], "caution": "The crystal's structure or ground state is in some doubt; see the notes after the results.", "structure": {"cell": {"a": 7.158, "b": 8.685, "c": 10.76, "alpha": 78.7, "beta": 72.7, "gamma": 71.08}, "sites": [["N", "2i", 0.1005, 0.2199, 0.9371], ["H", "2i", 0.0205, 0.9505, 0.3612], ["H", "2i", 0.1242, 0.2638, 0.3917], ["H", "2i", 0.1476, 0.7185, 0.7141], ["H", "2i", 0.1828, 0.73, 0.1866], ["H", "2i", 0.199, 0.9391, 0.767], ["H", "2i", 0.1923, 0.9971, 0.5435], ["H", "2i", 0.2913, 0.4854, 0.3379], ["H", "2i", 0.2681, 0.6904, 0.4609], ["H", "2i", 0.338, 0.9759, 0.3046], ["H", "2i", 0.3608, 0.9009, 0.8504], ["H", "2i", 0.3597, 0.5701, 0.8656], ["H", "2i", 0.3338, 0.2138, 0.5991], ["H", "2i", 0.3629, 0.4102, 0.5344], ["H", "2i", 0.4581, 0.3196, 0.0231], ["H", "2i", 0.4312, 0.7125, 0.3027], ["H", "2i", 0.4964, 0.2415, 0.4414], ["Ni", "1a", 0, 0, 0], ["C", "2i", 0.0444, 0.3539, 0.8514], ["C", "2i", 0.0759, 0.369, 0.3235], ["C", "2i", 0.0755, 0.621, 0.734], ["C", "2i", 0.1118, 0.6319, 0.2087], ["C", "2i", 0.1382, 0.4838, 0.8228], ["C", "2i", 0.1701, 0.4959, 0.2933], ["C", "2i", 0.2432, 0.2139, 0.9948], ["C", "2i", 0.2904, 0.4708, 0.8855], ["C", "2i", 0.2902, 0.0686, 0.0935], ["C", "2i", 0.3433, 0.3356, 0.9715], ["C", "2i", 0.3789, 0.7541, 0.4003], ["C", "2i", 0.4432, 0.2794, 0.5402], ["O", "2i", 0.1245, 0.0306, 0.6315], ["O", "2i", 0.1975, 0.9624, 0.1096], ["O", "2i", 0.2311, 0.8845, 0.8514], ["O", "2i", 0.2706, 0.9247, 0.3898], ["O", "2i", 0.4151, 0.0609, 0.1573]], "relaxed_in": "r²SCAN+rVV10", "starting_structure": "a measured one from the Crystallography Open Database"}, "values": {"filled_shells": {"N 2p": {"electrons_per_atom": 3.5, "centre_eV": -4.75, "lower_mark_eV": -9.4, "upper_mark_eV": -1.5}, "H 1s": {"electrons_per_atom": 0.6, "centre_eV": -6.06, "lower_mark_eV": -9.9, "upper_mark_eV": -3.1}, "Ni 3d": {"electrons_per_atom": 8.3, "centre_eV": -1.2, "lower_mark_eV": -4.1, "upper_mark_eV": -0.2}, "C 2p": {"electrons_per_atom": 2.7, "centre_eV": -5.14, "lower_mark_eV": -9.3, "upper_mark_eV": -1.6}, "O 2p": {"electrons_per_atom": 4.8, "centre_eV": -4.19, "lower_mark_eV": -8.2, "upper_mark_eV": -1.6}}, "shares_within_0.3_eV_of_the_valence_band_top_percent": {"Ni 3d": 60, "O 2p": 24, "N 2p": 7, "C 2p": 5, "H 1s": 1, "the rest": 4}, "shares_within_0.3_eV_of_the_conduction_band_bottom_percent": {"C 2p": 69, "N 2p": 19, "O 2p": 8, "the rest": 3}, "shares_of_the_highest_filled_state_percent": {"O 2p": 53, "Ni 3d": 42, "C 2p": 1, "N 2p": 1, "the rest": 3}, "shares_of_the_lowest_empty_state_percent": {"C 2p": 71, "N 2p": 19, "O 2p": 7, "H 1s": 1, "the rest": 3}, "other_spins_edge_below_the_valence_band_top_eV": 0.17, "other_spins_edge_above_the_conduction_band_bottom_eV": 0.02, "top_and_bottom_have_opposite_spins": false}, "ground_state": {"method": "r²SCAN+rVV10", "program": "our DFT code", "energy_above_hull_meV_per_atom": 125, "magnetic_order": "ferromagnetic", "kind_of_order_is_decided_in_this_method": false}, "notes_on_the_results": {"notes": ["The remaining notes are on the crystal's structure and ground state.", "Its volume ends 8% smaller than in the measured structure from which it began. The calculation leaves out thermal and zero-point expansion.", "The magnetic order is undecided, since the lowest states are too close to rank with confidence. The spins lie 7.2 Å or more apart and hardly couple, so they would be paramagnetic at all but the lowest temperatures.", "The gap depends on the order: in r²SCAN+rVV10 and on the same k-points, another state, with opposed spins and no net moment, has a gap that is 0.06 eV wider."]}, "run_times": {"this_property": ["Our DFT code, r²SCAN+rVV10 single point with density of states (69 atoms, 36 k-points, 378-point k-mesh for the density of states, spin-polarised): 11 min on 16 vCPUs (Intel Xeon)."]}}